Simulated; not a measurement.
{"formula": "SnO", "space_group": "Pbcm", "property": "Seebeck coefficient against doping and temperature", "of": {"carriers": "electrons"}, "method": {"name": "Boltzmann equation at a constant relaxation time, on r²SCAN's bands with spin–orbit coupling and without rVV10", "program": "The DFT code and BoltzTraP2 26.3.1", "known_error": "In our only tests with gaps over 1 eV in r²SCAN, on three oxides and TiCoSb, whose gaps reach 2.2 eV, it fell short of all 14 measured coefficients, typically by a third."}, "notes": ["BoltzTraP2 interpolated the bands from 538 k-points that symmetry leaves distinct, and misses further points near the edges by about 1 meV.", "Each mass is that of one parabolic band with as many electrons and the same conductivity or Seebeck coefficient.", "The values without an axis are for grains of all orientations side by side.", "While one sign of carrier conducts, the coefficient depends on how the relaxation time changes with energy, and not on its length. The second set of values has scattering in proportion to the density of states, which in doped crystals missed measurements by more, nearly always falling short, and sometimes had the wrong sign.", "Doping only moves the Fermi level in the static crystal's bands, which is crude at 10²¹ per cm³. Phonon drag and polarons are left out, and whether the crystal can be so doped or so heated isn't calculated.", "The remaining notes are on the crystal's structure and ground state.", "The gap in r²SCAN+rVV10 is typically 20 to 30% too narrow, by our tests."], "caution": "The crystal's structure or ground state is in some doubt; see the notes after the results.", "values": {"net_doping_per_cm3": [1e+18, 1e+19, 1e+20, 1e+21], "seebeck_coefficient_microvolt_per_K": {"300 K": [-500, -305, -138, -43], "600 K": [-609, -412, -225, -81], "900 K": [-670, -472, -279, -113]}, "seebeck_coefficient_with_scattering_by_density_of_states_microvolt_per_K": {"300 K": [-439, -245, -84, -22], "600 K": [-537, -340, -158, -42], "900 K": [-598, -400, -210, -62]}, "seebeck_coefficient_by_axis_microvolt_per_K": {"a": {"300 K": [-504, -309, -142, -45], "600 K": [-614, -417, -230, -84], "900 K": [-675, -478, -284, -116]}, "b": {"300 K": [-502, -309, -148, -45], "600 K": [-620, -423, -236, -86], "900 K": [-681, -483, -290, -120]}, "c": {"300 K": [-496, -301, -131, -40], "600 K": [-598, -401, -214, -74], "900 K": [-658, -460, -267, -104]}}, "conductivity_over_relaxation_time_1e18_per_ohm_m_s": {"300 K": [0.071, 0.71, 6.9, 62], "600 K": [0.068, 0.68, 6.7, 61], "900 K": [0.065, 0.64, 6.4, 58]}, "conductivity_over_relaxation_time_by_axis_1e18_per_ohm_m_s": {"a": {"300 K": [0.059, 0.59, 5.9, 57], "600 K": [0.059, 0.59, 5.9, 56], "900 K": [0.057, 0.57, 5.7, 54]}, "b": {"300 K": [0.055, 0.55, 5.5, 58], "600 K": [0.056, 0.56, 5.7, 57], "900 K": [0.056, 0.56, 5.6, 55]}, "c": {"300 K": [0.098, 0.98, 9.3, 72], "600 K": [0.089, 0.88, 8.5, 69], "900 K": [0.08, 0.8, 7.8, 65]}}, "fermi_level_above_the_conduction_band_bottom_eV": {"300 K": [-0.08, -0.02, 0.06, 0.27], "600 K": [-0.23, -0.11, 0.03, 0.26], "900 K": [-0.4, -0.22, -0.03, 0.24]}, "conductivity_mass_in_electron_masses": {"300 K": [0.4, 0.4, 0.41, 0.45], "600 K": [0.42, 0.42, 0.42, 0.47], "900 K": [0.44, 0.44, 0.44, 0.49]}, "seebeck_mass_in_electron_masses": {"300 K": [1.1, 1.1, 1.2, 1.4], "600 K": [1.2, 1.2, 1.3, 1.4], "900 K": [1.3, 1.3, 1.3, 1.4]}, "highest_power_factor_over_relaxation_time_1e10_W_per_m_K2_s": {"300 K": 14, "600 K": 44, "900 K": 76}, "doping_at_that_power_factor_per_cm3": {"300 K": 3e+20, "600 K": 5e+20, "900 K": 6e+20}, "seebeck_coefficient_at_that_power_factor_microvolt_per_K": {"300 K": -92, "600 K": -122, "900 K": -142}, "with_a_coefficient_of_at_least_100_microvolt_per_K": {"highest_power_factor_over_relaxation_time_1e10_W_per_m_K2_s": {"300 K": 14}, "doping_at_that_power_factor_per_cm3": {"300 K": 2e+20}, "seebeck_coefficient_at_that_power_factor_microvolt_per_K": {"300 K": -101}}, "gap_of_these_bands_eV": 1.91}, "structure": {"cell": {"a": 5.86, "b": 5.486, "c": 4.41}, "sites": [["Sn", "4d", 0.2262, 0.0174, 0.25], ["O", "4d", 0.1175, 0.3929, 0.25]], "relaxed_in": "r²SCAN+rVV10", "starting_structure": "a calculated one from the Open Quantum Materials Database"}, "ground_state": {"method": "r²SCAN+rVV10", "program": "dft", "energy_above_hull_meV_per_atom": 90, "magnetic_order": "none"}, "notes_on_the_results": {"notes": ["The bands have a gap of 1.91 eV, against a gap of 1.92 eV without spin–orbit coupling.", "Within 0.3 eV of their bottom, the conduction bands have minima at a point near k = (0.5, 0.44, 0.35) (4 valleys) and at a point near k = (0.27, 0, 0) (2 valleys, 0.09 eV higher). Here k is in the reciprocal axes of the conventional cell. Valleys with a barrier of under 15 meV between them count as one.", "The highest power factor is sought among the dopings of 10¹⁷ to 10²¹ per cm³ that give the coefficient the carriers' own sign, and leave the Fermi level within 0.5 eV of the gap. At 300 K its coefficient is under 100 μV/K in size, so the carriers' own conduction of heat would leave a poor thermoelectric.", "The remaining notes are on the crystal's structure and ground state.", "Another structure of this formula, a measured one (COD 1100021) in space group P4/nmm, lies 51 meV per atom below the crystal."]}, "run_times": {"this_property": ["r²SCAN single point, 2 runs (8 atoms): 6 s (72 k-points) and 10 s (280 k-points) on 4 vCPUs (AMD EPYC).", "r²SCAN single point with band energies, 3 runs (8 atoms, 72 k-points): from 6 s (bands at 10 k-points) to 10 s (bands at 104 k-points) on 4 vCPUs (AMD EPYC), summing to 25 s.", "r²SCAN+SOC single point with band energies, 3 runs (8 atoms, 72 k-points): from 10 s (bands at 60 k-points) to 42 s (bands at 258 k-points) on 16 vCPUs (Intel Xeon), summing to 76 s.", "r²SCAN+SOC single point with band energies (8 atoms, 72 k-points, bands at 6 k-points): 17 s on 4 vCPUs (Intel Xeon).", "BoltzTraP2, band interpolation and Boltzmann transport (8 atoms, 8 bands, 538 irreducible k-points): 18 s on 4 vCPUs (AMD EPYC).", "BoltzTraP2, band interpolation and search for valleys (8 atoms, 8 bands, 538 irreducible k-points): 14 s on 4 vCPUs (AMD EPYC).", "Together these used 26 vCPU-minutes."]}}